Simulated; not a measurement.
{"formula": "BaSc2(SeO3)4", "space_group": "P-1", "property": "lattice thermal conductivity", "of": {"temperature_K": 300}, "method": {"name": "harmonic phonons by finite displacements in r²SCAN", "program": "Our DFT code for the forces and phonopy 4.13 for the interpolation, with our own scripts for the force constants and sums", "known_error": "In our tests of r²SCAN, 11 of 136 crystals with a measured structure had an imaginary mode, and in 7 crystals whose lowest mode was at 20i to 73i cm⁻¹, VASP's lay within 9 cm⁻¹ of it."}, "notes": ["Wavevectors q are in the reciprocal axes of the conventional cell.", "The remaining notes are on the crystal's structure and ground state.", "The gap in r²SCAN is typically 20 to 30% too narrow, by our tests."], "structure": {"cell": {"a": 5.374, "b": 7.079, "c": 7.975, "alpha": 85.67, "beta": 89.52, "gamma": 85}, "sites": [["Ba", "1a", 0, 0, 0], ["Sc", "1b", 0, 0, 0.5], ["Sc", "1e", 0.5, 0.5, 0], ["Se", "2i", 0.0063, 0.5479, 0.735], ["Se", "2i", 0.4766, 0.1992, 0.687], ["O", "2i", 0.0231, 0.7119, 0.5721], ["O", "2i", 0.16, 0.6424, 0.8936], ["O", "2i", 0.2459, 0.9359, 0.2999], ["O", "2i", 0.2744, 0.03, 0.6782], ["O", "2i", 0.2976, 0.4155, 0.2095], ["O", "2i", 0.4368, 0.241, 0.895]], "relaxed_in": "r²SCAN", "starting_structure": "a calculated one from the Open Quantum Materials Database"}, "values": {"conductivity_W_per_m_K": null}, "ground_state": {"method": "r²SCAN", "program": "our DFT code", "energy_above_hull_meV_per_atom": 0, "magnetic_order": "none"}, "notes_on_the_results": {"notes": ["No conductivity was calculated, since the Boltzmann equation needs every phonon to be real.", "There are imaginary modes at 1 of the 8 wavevectors that were calculated. The lowest calculated mode is 16i cm⁻¹ at q = (0, 0, 1/2). It has 50% of its kinetic energy on Ba and 36% on O. So the crystal would probably distort at 0 K, unless zero-point motion prevents it. Heat can make such a structure stable, which harmonic phonons can't show."]}, "run_times": {"this_property": ["Our DFT code, r²SCAN single point, 69 runs (19 atoms, 48 k-points): 28 to 38 s each on 4 vCPUs (AMD EPYC), summing to 38 min.", "Our DFT code, r²SCAN single point, 220 runs (38 atoms, 24 k-points): 15 to 42 s each on 16 vCPUs, summing to 91 min.", "Our DFT code, r²SCAN DFPT permittivity and Born charges with their ground state (19 atoms, 36 k-points, further k-points of its own for the field's response): 24 s on 16 vCPUs (AMD EPYC).", "phonopy, phonon spectrum and thermal properties from given force constants (19 atoms): 27 s on 4 vCPUs (Intel Xeon).", "phonopy, phonon density of states from given force constants (19 atoms): 9 s on 4 vCPUs (Intel Xeon).", "Together these used 27 vCPU-hours."]}}